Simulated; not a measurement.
{"formula": "Pb2PaVO6", "space_group": "P2_1/c", "property": "magnetic ordering temperature, exchange couplings and magnons", "method": {"name": "r²SCAN fit to collinear orders' energies, with a classical Monte Carlo", "program": "The DFT code and UppASD 6.0.2", "known_error": "On insulators in our tests, it came within a quarter of the measured ordering temperature for 8 of 17, and was mostly too high."}, "notes": ["These values belong to the calculated collinear order, which may well not be the real one, and another order would have others.", "The couplings are from the energies of collinear orders, with the relaxed crystal held. 17 runs were made, in cells of up to 40 atoms. The k-meshes have 32 to 75 points.", "The magnons are from linear spin-wave theory without anisotropy.", "The Curie–Weiss temperature is much rougher than an ordering temperature, and can have the wrong sign where couplings compete.", "A coupling's neighbours are the number of such pairs that an atom of its first site has, on average.", "With the same couplings, quantum spins S would have mean-field and Curie–Weiss temperatures (S + 1)/S times as large as these classical ones.", "The values leave out spin–orbit coupling.", "The remaining notes are on the crystal's structure and ground state.", "Few compounds of Pa have been made, so a missing competing phase is likelier than usual.", "r²SCAN can choose the wrong magnetic order, or give one to a crystal that really has none."], "caution": "The crystal's structure or ground state is in some doubt; see the notes after the results.", "structure": {"cell": {"a": 5.809, "b": 5.769, "c": 10.167, "beta": 123.1}, "sites": [["Pb", "4e", 0.2854, 0.0397, 0.7591], ["Pa", "2a", 0, 0, 0], ["V", "2d", 0.5, 0, 0.5], ["O", "4e", 0.204, 0.1994, 0.4838], ["O", "4e", 0.2978, 0.7127, 0.4892], ["O", "4e", 0.3117, 0.0208, 0.2563]], "relaxed_in": "r²SCAN", "starting_structure": "a calculated one from the Alexandria database"}, "values": {"neel_temperature_K": 24, "mean_field_temperature_K": 37, "curie_weiss_temperature_K": -31, "model_keeps_the_order": true, "magnon_bandwidth_meV": 10, "fastest_magnon_speed_km_per_s": 6.9, "slowest_magnon_speed_km_per_s": 1.9, "mean_spins_with_what_they_induce_μB": {"V": 2.0}, "chief_couplings": [{"pair": "V–V", "distance_Å": 5.77, "neighbours": 2, "spins": "parallel", "J_meV": 0.11}, {"pair": "V–V", "distance_Å": 5.81, "neighbours": 2, "spins": "parallel", "J_meV": 0.17}, {"pair": "V–V", "distance_Å": 5.84, "neighbours": 4, "spins": "opposed", "J_meV": -2.16}, {"pair": "V–V", "distance_Å": 5.97, "neighbours": 4, "spins": "opposed", "J_meV": -0.04}, {"pair": "V–V", "distance_Å": 8.19, "neighbours": 2, "spins": "parallel", "J_meV": 0.09}, {"pair": "V–V", "distance_Å": 8.52, "neighbours": 2, "spins": "parallel", "J_meV": 0.04}]}, "ground_state": {"method": "r²SCAN", "program": "dft", "energy_above_hull_meV_per_atom": 111, "magnetic_order": "antiferromagnetic", "kind_of_order_is_decided_in_this_method": false}, "notes_on_the_results": {"notes": ["They are fitted to E = −Σ J e·e over pairs of unit vectors, so a positive J favours parallel spins. There are 6 couplings, out to 8.5 Å, which take in those of longer bonds. The fit has no separate term for one bond within that reach, at 8.19 Å, so its coupling is either missing or taken in by others. The fit misses the energies by 0.02 meV per spin, where those energies span 9.3 meV per spin.", "All of one atom's couplings add up to: V +9.62 meV. In such a sum each counts as positive where it favours this order. In the model, parallel spins lie 8.8 meV per spin above this order, with the structure held.", "In the model this order is stable against every small turn, so no spiral, canting or other order lies lower.", "The remaining notes are on the crystal's structure and ground state.", "Started from a learned potential's guess instead, DFT relaxes the crystal into another form, with space group C2/m and 14.18 Å³ per atom, which is 3 meV per atom lower.", "Without a U, the gap in r²SCAN of a compound with moments on an open d shell can be several times too narrow."]}, "run_times": {"this_property": ["r²SCAN single point, 17 runs (spin-polarised): from 26 s (40 atoms, 32 k-points) to 1.9 min (40 atoms, 36 k-points) on 16 vCPUs (Intel Xeon), summing to 15 min.", "UppASD, classical Heisenberg Monte Carlo temperature scan with the model's ground state and spin waves (2 spins and 16 couplings per cell, supercells of some thousands of spins): 13 s on 16 vCPUs (Intel Xeon).", "Together these used 4.1 vCPU-hours."]}}